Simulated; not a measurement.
{"material": "amorphous Zn₀.₇Hf₀.₃O₁.₃ on 4H-SiC", "family": "amorphous insulators on GaN and silicon carbide", "design": {"channel": "4H-SiC", "host": "Zn", "guest": "Hf", "share": 0.3, "nitrogen": 0}, "what": "one periodic stack of amorphous Zn₀.₇Hf₀.₃O₁.₃ and 4H-SiC(0001), with two interfaces", "formula": "Hf15Zn35C120H24O77Si120", "method": "Quenched from the melt with the learned potential PET-MAD, and partly relaxed in r²SCAN with the channel's inner planes held. The barriers use this stack's line-up, HSE06 edges for the channel, and dielectric-dependent PBE0 edges for the vibrating glass. The channel is two mirrored halves, whose backs are capped with hydrogen and face each other across a gap.", "check_against_measurements": {"summary": "Barriers for holes were compared with 18 photoemission values from three groups, mostly of simple oxides on GaN. A change of insulator within one group's values was 0.63 eV off, against 1.03 eV for predicting no change, but among the metal oxides alone it was hardly better than predicting no change. Barriers for electrons failed the same check (1.6 eV off, no better than no change), and oxynitrides, the interface's own dipole and the other properties are unchecked.", "properties": {"barrier for holes": {"bar": "missed, with an error in a change of 0.63 eV, where 0.5 was allowed and predicting no change gives 1.03", "least_change_taken_as_resolved": "0.65 eV"}}, "failed": {"barrier for electrons": "an error in a change of 1.63 eV, against a bar of 0.50 and 1.60 for predicting no change"}}, "known_limit": "Against 12 measured cases on GaN and SiC, ten of this method's conduction edges were within about 0.8 eV, as often high as low. MgO's was about 3 eV too low, and that of an oxide of Al and Ti 1.5 eV too high. So a change in the barrier for electrons between insulators was no better than predicting none.", "caveats": ["By our own rule, a cell is partly crystallised if its cations' strongest Bragg peak is over half a perfect crystal's. Glassy ones have 0.15 to 0.4 of it, and some lie between.", "The hybrid's gaps of these glasses can miss those of real films by about 2 eV either way. Silica's is 9.9 eV against a measured 8.9 (Afanas'ev and Stesmans, 2000), and MgO's barriers on GaN are 2.3 eV for holes and 0.1 for electrons, against a measured 1.2 and 2.8 (Supardan and colleagues, 2019)."], "quench_ps": 14.4, "partly_crystallised": false, "strongest_bragg_peak_of_the_cations": 0.225, "barriers_ev": {"electrons": -0.257, "holes": 1.392}, "r2scan_gap_at_one_k_point_ev": 2.347, "largest_force_left_ev_angstrom": 0.199, "structure_from_learned_potential": {"lattice_angstrom": [[9.228, 5.328, 0.0], [-9.228, 5.328, 0.0], [0.0, 0.0, 45.872]], "sites_fractional": [["Si", 0.0012, 0.5041, 0.5976], ["Si", 0.1665, 0.8348, 0.5978], ["Si", 0.0004, 0.0005, 0.5975], ["Si", 0.1687, 0.3368, 0.5963], ["Si", 0.3359, 0.6712, 0.5987], ["Si", 0.333, 0.1708, 0.5978], ["Si", 0.4987, 0.5022, 0.5974], ["Si", 0.669, 0.8379, 0.5977], ["Si", 0.5034, 0.0035, 0.5981], ["Si", 0.6653, 0.3349, 0.5989], ["Si", 0.835, 0.6703, 0.5979], ["Si", 0.8355, 0.1699, 0.5969], ["C", 0.1687, 0.67, 0.5843], ["C", 0.3348, 0.0032, 0.585], ["C", 0.1666, 0.1682, 0.5837], ["C", 0.3342, 0.5042, 0.5836], ["C", 0.5019, 0.8367, 0.5841], ["C", 0.4997, 0.3355, 0.5841], ["C", 0.6669, 0.6693, 0.5845], ["C", 0.8351, 0.0027, 0.5838], ["C", 0.6681, 0.17, 0.5842], ["C", 0.8326, 0.5015, 0.5845], ["C", 0.0012, 0.8351, 0.5835], ["C", 0.0013, 0.3367, 0.5838], ["Si", 0.1671, 0.6673, 0.5429], ["Si", 0.3336, 0.0005, 0.543], ["Si", 0.1667, 0.1667, 0.5425], ["Si", 0.3336, 0.5011, 0.5425], ["Si", 0.5002, 0.8338, 0.5428], ["Si", 0.4999, 0.3336, 0.5428], ["Si", 0.6666, 0.6671, 0.5429], ["Si", 0.8335, 0.0002, 0.5425], ["Si", 0.6667, 0.1673, 0.5428], ["Si", 0.8329, 0.5001, 0.543], ["Si", 0.0001, 0.8333, 0.5426], ["Si", 0.0, 0.3339, 0.5425], ["C", 0.1667, 0.5, 0.5289], ["C", 0.3333, 0.8333, 0.5289], ["C", 0.1667, 1.0, 0.5289], ["C", 0.3333, 0.3333, 0.5289], ["C", 0.5, 0.6667, 0.5289], ["C", 0.5, 0.1667, 0.5289], ["C", 0.6667, 0.5, 0.5289], ["C", 0.8333, 0.8333, 0.5289], ["C", 0.6667, 1.0, 0.5289], ["C", 0.8333, 0.3333, 0.5289], ["C", 0.0, 0.6667, 0.5289], ["C", 0.0, 0.1667, 0.5289], ["Si", 0.1667, 0.5, 0.4876], ["Si", 0.3333, 0.8333, 0.4876], ["Si", 0.1667, 1.0, 0.4876], ["Si", 0.3333, 0.3333, 0.4876], ["Si", 0.5, 0.6667, 0.4876], ["Si", 0.5, 0.1667, 0.4876], ["Si", 0.6667, 0.5, 0.4876], ["Si", 0.8333, 0.8333, 0.4876], ["Si", 0.6667, 1.0, 0.4876], ["Si", 0.8333, 0.3333, 0.4876], ["Si", 0.0, 0.6667, 0.4876], ["Si", 0.0, 0.1667, 0.4876], ["C", 0.1667, 0.6667, 0.4739], ["C", 0.3333, 0.0, 0.4739], ["C", 0.1667, 0.1667, 0.4739], ["C", 0.3333, 0.5, 0.4739], ["C", 0.5, 0.8333, 0.4739], ["C", 0.5, 0.3333, 0.4739], ["C", 0.6667, 0.6667, 0.4739], ["C", 0.8333, 0.0, 0.4739], ["C", 0.6667, 0.1667, 0.4739], ["C", 0.8333, 0.5, 0.4739], ["C", 0.0, 0.8333, 0.4739], ["C", 0.0, 0.3333, 0.4739], ["Si", 0.1667, 0.6667, 0.4327], ["Si", 0.3333, 0.0, 0.4327], ["Si", 0.1667, 0.1667, 0.4327], ["Si", 0.3333, 0.5, 0.4327], ["Si", 0.5, 0.8333, 0.4327], ["Si", 0.5, 0.3333, 0.4327], ["Si", 0.6667, 0.6667, 0.4327], ["Si", 0.8333, 0.0, 0.4327], ["Si", 0.6667, 0.1667, 0.4327], ["Si", 0.8333, 0.5, 0.4327], ["Si", 0.0, 0.8333, 0.4327], ["Si", 0.0, 0.3333, 0.4327], ["C", 1.0, 0.5, 0.4191], ["C", 0.1667, 0.8333, 0.4191], ["C", 0.0, 0.0, 0.4191], ["C", 0.1667, 0.3333, 0.4191], ["C", 0.3333, 0.6667, 0.4191], ["C", 0.3333, 0.1667, 0.4191], ["C", 0.5, 0.5, 0.4191], ["C", 0.6667, 0.8333, 0.4191], ["C", 0.5, 1.0, 0.4191], ["C", 0.6667, 0.3333, 0.4191], ["C", 0.8333, 0.6667, 0.4191], ["C", 0.8333, 0.1667, 0.4191], ["Si", 1.0, 0.5, 0.3779], ["Si", 0.1667, 0.8333, 0.3779], ["Si", 0.0, 0.0, 0.3779], ["Si", 0.1667, 0.3333, 0.3779], ["Si", 0.3333, 0.6667, 0.3779], ["Si", 0.3333, 0.1667, 0.3779], ["Si", 0.5, 0.5, 0.3779], ["Si", 0.6667, 0.8333, 0.3779], ["Si", 0.5, 1.0, 0.3779], ["Si", 0.6667, 0.3333, 0.3779], ["Si", 0.8333, 0.6667, 0.3779], ["Si", 0.8333, 0.1667, 0.3779], ["C", 0.1667, 0.6667, 0.3641], ["C", 0.3333, 0.0, 0.3641], ["C", 0.1667, 0.1667, 0.3641], ["C", 0.3333, 0.5, 0.3641], ["C", 0.5, 0.8333, 0.3641], ["C", 0.5, 0.3333, 0.3641], ["C", 0.6667, 0.6667, 0.3641], ["C", 0.8333, 0.0, 0.3641], ["C", 0.6667, 0.1667, 0.3641], ["C", 0.8333, 0.5, 0.3641], ["C", 0.0, 0.8333, 0.3641], ["C", 0.0, 0.3333, 0.3641], ["H", 0.1667, 0.6667, 0.3408], ["H", 0.3333, 0.0, 0.3408], ["H", 0.1667, 0.1667, 0.3408], ["H", 0.3333, 0.5, 0.3408], ["H", 0.5, 0.8333, 0.3408], ["H", 0.5, 0.3333, 0.3408], ["H", 0.6667, 0.6667, 0.3408], ["H", 0.8333, 0.0, 0.3408], ["H", 0.6667, 0.1667, 0.3408], ["H", 0.8333, 0.5, 0.3408], ["H", 0.0, 0.8333, 0.3408], ["H", 0.0, 0.3333, 0.3408], ["Si", 0.0045, 0.5036, 0.9988], ["Si", 0.1682, 0.8337, 0.0013], ["Si", 0.9974, 0.9999, 0.001], ["Si", 0.1646, 0.3358, 0.9999], ["Si", 0.3356, 0.6708, 0.9983], ["Si", 0.3325, 0.1685, 0.9997], ["Si", 0.498, 0.4989, 0.0001], ["Si", 0.6659, 0.8343, 0.9999], ["Si", 0.502, 0.0047, 1.0], ["Si", 0.668, 0.3367, 0.9989], ["Si", 0.8321, 0.6683, 0.9993], ["Si", 0.8327, 0.1678, 0.0008], ["C", 0.169, 0.6677, 0.0134], ["C", 0.3334, 0.0019, 0.0135], ["C", 0.1654, 0.1681, 0.0132], ["C", 0.3329, 0.5027, 0.013], ["C", 0.5004, 0.8358, 0.0129], ["C", 0.5005, 0.3339, 0.0135], ["C", 0.6659, 0.6671, 0.0132], ["C", 0.8315, 0.9997, 0.0141], ["C", 0.667, 0.1705, 0.0137], ["C", 0.8357, 0.5029, 0.0121], ["C", 0.9997, 0.8332, 0.0137], ["C", 0.9997, 0.3363, 0.0136], ["Si", 0.1672, 0.6664, 0.0548], ["Si", 0.3335, 0.0006, 0.0549], ["Si", 0.1666, 0.1671, 0.0547], ["Si", 0.3332, 0.5007, 0.0545], ["Si", 0.4999, 0.8336, 0.0546], ["Si", 0.5002, 0.3333, 0.0547], ["Si", 0.6666, 0.6667, 0.0547], ["Si", 0.8328, 0.9998, 0.0551], ["Si", 0.6666, 0.1675, 0.0548], ["Si", 0.8337, 0.5003, 0.0543], ["Si", 0.9997, 0.833, 0.055], ["Si", 0.0, 0.3342, 0.0548], ["C", 0.1667, 0.5, 0.0685], ["C", 0.3333, 0.8333, 0.0685], ["C", 0.1667, 1.0, 0.0685], ["C", 0.3333, 0.3333, 0.0685], ["C", 0.5, 0.6667, 0.0685], ["C", 0.5, 0.1667, 0.0685], ["C", 0.6667, 0.5, 0.0685], ["C", 0.8333, 0.8333, 0.0685], ["C", 0.6667, 1.0, 0.0685], ["C", 0.8333, 0.3333, 0.0685], ["C", 0.0, 0.6667, 0.0685], ["C", 0.0, 0.1667, 0.0685], ["Si", 0.1667, 0.5, 0.1098], ["Si", 0.3333, 0.8333, 0.1098], ["Si", 0.1667, 1.0, 0.1098], ["Si", 0.3333, 0.3333, 0.1098], ["Si", 0.5, 0.6667, 0.1098], ["Si", 0.5, 0.1667, 0.1098], ["Si", 0.6667, 0.5, 0.1098], ["Si", 0.8333, 0.8333, 0.1098], ["Si", 0.6667, 1.0, 0.1098], ["Si", 0.8333, 0.3333, 0.1098], ["Si", 0.0, 0.6667, 0.1098], ["Si", 0.0, 0.1667, 0.1098], ["C", 0.1667, 0.6667, 0.1235], ["C", 0.3333, 0.0, 0.1235], ["C", 0.1667, 0.1667, 0.1235], ["C", 0.3333, 0.5, 0.1235], ["C", 0.5, 0.8333, 0.1235], ["C", 0.5, 0.3333, 0.1235], ["C", 0.6667, 0.6667, 0.1235], ["C", 0.8333, 0.0, 0.1235], ["C", 0.6667, 0.1667, 0.1235], ["C", 0.8333, 0.5, 0.1235], ["C", 0.0, 0.8333, 0.1235], ["C", 0.0, 0.3333, 0.1235], ["Si", 0.1667, 0.6667, 0.1647], ["Si", 0.3333, 0.0, 0.1647], ["Si", 0.1667, 0.1667, 0.1647], ["Si", 0.3333, 0.5, 0.1647], ["Si", 0.5, 0.8333, 0.1647], ["Si", 0.5, 0.3333, 0.1647], ["Si", 0.6667, 0.6667, 0.1647], ["Si", 0.8333, 0.0, 0.1647], ["Si", 0.6667, 0.1667, 0.1647], ["Si", 0.8333, 0.5, 0.1647], ["Si", 0.0, 0.8333, 0.1647], ["Si", 0.0, 0.3333, 0.1647], ["C", 1.0, 0.5, 0.1783], ["C", 0.1667, 0.8333, 0.1783], ["C", 0.0, 0.0, 0.1783], ["C", 0.1667, 0.3333, 0.1783], ["C", 0.3333, 0.6667, 0.1783], ["C", 0.3333, 0.1667, 0.1783], ["C", 0.5, 0.5, 0.1783], ["C", 0.6667, 0.8333, 0.1783], ["C", 0.5, 1.0, 0.1783], ["C", 0.6667, 0.3333, 0.1783], ["C", 0.8333, 0.6667, 0.1783], ["C", 0.8333, 0.1667, 0.1783], ["Si", 1.0, 0.5, 0.2196], ["Si", 0.1667, 0.8333, 0.2196], ["Si", 0.0, 0.0, 0.2196], ["Si", 0.1667, 0.3333, 0.2196], ["Si", 0.3333, 0.6667, 0.2196], ["Si", 0.3333, 0.1667, 0.2196], ["Si", 0.5, 0.5, 0.2196], ["Si", 0.6667, 0.8333, 0.2196], ["Si", 0.5, 1.0, 0.2196], ["Si", 0.6667, 0.3333, 0.2196], ["Si", 0.8333, 0.6667, 0.2196], ["Si", 0.8333, 0.1667, 0.2196], ["C", 0.1667, 0.6667, 0.2333], ["C", 0.3333, 0.0, 0.2333], ["C", 0.1667, 0.1667, 0.2333], ["C", 0.3333, 0.5, 0.2333], ["C", 0.5, 0.8333, 0.2333], ["C", 0.5, 0.3333, 0.2333], ["C", 0.6667, 0.6667, 0.2333], ["C", 0.8333, 0.0, 0.2333], ["C", 0.6667, 0.1667, 0.2333], ["C", 0.8333, 0.5, 0.2333], ["C", 0.0, 0.8333, 0.2333], ["C", 0.0, 0.3333, 0.2333], ["H", 0.1667, 0.6667, 0.2566], ["H", 0.3333, 0.0, 0.2566], ["H", 0.1667, 0.1667, 0.2566], ["H", 0.3333, 0.5, 0.2566], ["H", 0.5, 0.8333, 0.2566], ["H", 0.5, 0.3333, 0.2566], ["H", 0.6667, 0.6667, 0.2566], ["H", 0.8333, 0.0, 0.2566], ["H", 0.6667, 0.1667, 0.2566], ["H", 0.8333, 0.5, 0.2566], ["H", 0.0, 0.8333, 0.2566], ["H", 0.0, 0.3333, 0.2566], ["Zn", 0.3139, 0.1846, 0.8292], ["O", 0.0239, 0.3468, 0.6929], ["O", 0.1662, 0.1706, 0.684], ["Zn", 0.6494, 0.8744, 0.7179], ["O", 0.5219, 0.8493, 0.6833], ["O", 0.3399, 0.8118, 0.7962], ["O", 0.9521, 0.1412, 0.7479], ["O", 0.5155, 0.0079, 0.6341], ["O", 0.1895, 0.7001, 0.693], ["Zn", 0.8519, 0.3698, 0.6969], ["O", 0.5049, 0.0164, 0.9645], ["O", 0.6113, 0.7063, 0.7393], ["Zn", 0.8818, 0.6718, 0.7146], ["Zn", 0.0262, 0.6586, 0.6608], ["Zn", 0.234, 0.8597, 0.8222], ["Zn", 0.3211, 0.3354, 0.9444], ["O", 0.8595, 0.3155, 0.9131], ["O", 0.653, 0.3321, 0.6345], ["O", 0.3576, 0.5119, 0.6892], ["Hf", 0.2937, 0.9941, 0.8845], ["Hf", 0.3052, 0.4425, 0.78], ["Zn", 0.0875, 0.9002, 0.7684], ["Zn", 0.3425, 0.8275, 0.6614], ["O", 0.3287, 0.3492, 0.9034], ["O", 0.972, 0.1332, 0.9149], ["O", 0.6696, 0.3423, 0.9627], ["Zn", 0.5051, 0.6781, 0.6592], ["O", 0.3339, 0.8664, 0.9135], ["O", 0.1653, 0.8364, 0.634], ["O", 0.8304, 0.6761, 0.9626], ["O", 0.7628, 0.2323, 0.8501], ["O", 0.1094, 0.9307, 0.8083], ["O", 0.0065, 0.5044, 0.6333], ["Hf", 0.1942, 0.6669, 0.9298], ["O", 0.8609, 0.2788, 0.7918], ["O", 0.1728, 0.339, 0.6323], ["O", 0.4875, 0.4973, 0.6334], ["Zn", 0.6413, 0.6566, 0.9432], ["O", 0.6185, 0.6207, 0.9031], ["Zn", 0.8375, 0.4483, 0.9369], ["O", 0.978, 0.1404, 0.8136], ["O", 0.8167, 0.9729, 0.8617], ["O", 0.0034, 0.9924, 0.6331], ["O", 0.162, 0.8251, 0.9648], ["O", 0.1374, 0.9789, 0.9109], ["O", 0.8113, 0.8683, 0.7954], ["O", 0.4936, 0.4956, 0.9645], ["Hf", 0.8304, 0.1519, 0.8855], ["O", 0.5378, 0.1835, 0.7644], ["Zn", 0.4822, 0.7728, 0.8141], ["Hf", 0.3218, 0.3467, 0.6627], ["Hf", 0.6847, 0.0227, 0.6623], ["O", 0.8223, 0.3528, 0.7383], ["Zn", 0.512, 0.1861, 0.6645], ["O", 0.9148, 0.757, 0.7518], ["O", 0.3999, 0.059, 0.8433], ["O", 0.256, 0.9912, 0.7456], ["Zn", 0.9981, 0.1519, 0.7073], ["O", 0.3773, 0.3828, 0.743], ["O", 0.8361, 0.164, 0.9657], ["O", 0.1633, 0.34, 0.9642], ["Zn", 0.4756, 0.98, 0.775], ["Zn", 0.5114, 0.8946, 0.9346], ["O", 0.474, 0.1908, 0.9025], ["O", 0.213, 0.4632, 0.8203], ["Hf", 0.5338, 0.4028, 0.8893], ["O", 0.3356, 0.0053, 0.6795], ["Zn", 0.0098, 0.3427, 0.6514], ["Zn", 0.5837, 0.0887, 0.8346], ["Zn", 0.6478, 0.1605, 0.7309], ["Hf", 0.7209, 0.6758, 0.7726], ["Zn", 0.9823, 0.3438, 0.7544], ["O", 0.0295, 0.2795, 0.8666], ["O", 0.6641, 0.8317, 0.9635], ["O", 0.82, 0.9903, 0.6884], ["O", 0.6255, 0.9829, 0.8075], ["O", 0.3463, 0.6803, 0.6342], ["O", 0.1832, 0.4826, 0.7515], ["Zn", 0.8317, 0.8276, 0.6622], ["Zn", 0.2365, 0.8734, 0.7141], ["O", 0.0081, 0.8399, 0.6862], ["O", 0.84, 0.1713, 0.633], ["O", 0.9699, 0.5164, 0.8386], ["O", 0.6695, 0.9581, 0.9086], ["O", 0.3232, 0.1754, 0.6342], ["Zn", 0.5534, 0.5445, 0.8282], ["Zn", 0.7116, 0.3795, 0.7701], ["O", 0.1725, 0.8023, 0.8629], ["O", 0.9977, 0.6646, 0.9159], ["O", 0.9851, 0.983, 0.9651], ["O", 0.6432, 0.9945, 0.7493], ["Hf", 0.9601, 0.6442, 0.8696], ["O", 0.335, 0.1746, 0.964], ["Zn", 0.2924, 0.5504, 0.8621], ["O", 0.8531, 0.5379, 0.6845], ["Hf", 0.9651, 0.9597, 0.8343], ["O", 0.4949, 0.3518, 0.6839], ["O", 0.0185, 0.5111, 0.9624], ["O", 0.6804, 0.5081, 0.742], ["Hf", 0.0217, 0.8457, 0.9408], ["O", 0.8385, 0.6759, 0.6334], ["O", 0.4977, 0.6784, 0.8502], ["Hf", 0.9961, 0.3399, 0.8279], ["Zn", 0.6633, 0.7949, 0.8791], ["Zn", 0.1408, 0.1994, 0.8892], ["O", 0.8861, 0.7608, 0.8532], ["Zn", 0.6898, 0.5074, 0.6574], ["Hf", 0.8153, 0.0614, 0.7826], ["O", 0.503, 0.6079, 0.7922], ["O", 0.7455, 0.4755, 0.8769], ["O", 0.1615, 0.0809, 0.8586], ["O", 0.7062, 0.5108, 0.803], ["Hf", 0.1558, 0.9988, 0.6624], ["Zn", 0.199, 0.5322, 0.7091], ["Zn", 0.8203, 0.0033, 0.9421], ["Zn", 0.998, 0.3022, 0.9399], ["Hf", 0.5354, 0.5147, 0.7155], ["O", 0.6644, 0.6584, 0.682], ["Zn", 0.7496, 0.411, 0.8359], ["Zn", 0.3633, 0.198, 0.7573], ["O", 0.3043, 0.2636, 0.7933], ["Zn", 0.4985, 0.1728, 0.9435], ["O", 0.4723, 0.3685, 0.8489], ["O", 0.6762, 0.8502, 0.6338], ["O", 0.6705, 0.1731, 0.6877], ["O", 0.336, 0.6843, 0.9622], ["O", 0.2122, 0.5643, 0.8979]]}, "structure_after_r2scan": {"lattice_angstrom": [[9.228, 5.328, 0.0], [-9.228, 5.328, 0.0], [0.0, 0.0, 45.872]], "sites_fractional": [["Si", 0.0004, 0.5001, 0.5974], ["Si", 0.1657, 0.8308, 0.5974], ["Si", 0.9997, 0.9969, 0.5973], ["Si", 0.168, 0.3333, 0.5961], ["Si", 0.335, 0.6672, 0.5983], ["Si", 0.3323, 0.1666, 0.5973], ["Si", 0.4981, 0.4987, 0.5971], ["Si", 0.6679, 0.8335, 0.5973], ["Si", 0.5028, 0.9997, 0.5979], ["Si", 0.6648, 0.331, 0.5985], ["Si", 0.8342, 0.6662, 0.5976], ["Si", 0.8337, 0.1653, 0.5967], ["C", 0.1678, 0.6663, 0.5841], ["C", 0.3343, 0.9997, 0.5849], ["C", 0.1659, 0.1652, 0.5836], ["C", 0.3335, 0.5007, 0.5835], ["C", 0.5011, 0.8334, 0.5839], ["C", 0.4991, 0.3323, 0.584], ["C", 0.6663, 0.6658, 0.5843], ["C", 0.8343, 0.9991, 0.5837], ["C", 0.6672, 0.1664, 0.584], ["C", 0.8323, 0.4983, 0.5843], ["C", 0.0004, 0.8318, 0.5834], ["C", 0.0002, 0.3327, 0.5838], ["Si", 0.1669, 0.6667, 0.5428], ["Si", 0.3336, 0.9999, 0.543], ["Si", 0.1665, 0.1662, 0.5425], ["Si", 0.3335, 0.5005, 0.5425], ["Si", 0.5001, 0.8333, 0.5428], ["Si", 0.4998, 0.3331, 0.5427], ["Si", 0.6664, 0.6664, 0.5428], ["Si", 0.8334, 0.9997, 0.5425], ["Si", 0.6666, 0.1666, 0.5427], ["Si", 0.8329, 0.4996, 0.5429], ["Si", 1.0, 0.8328, 0.5425], ["Si", 0.9999, 0.3332, 0.5425], ["C", 0.1667, 0.5, 0.5289], ["C", 0.3333, 0.8333, 0.5289], ["C", 0.1667, 1.0, 0.5289], ["C", 0.3333, 0.3333, 0.5289], ["C", 0.5, 0.6667, 0.5289], ["C", 0.5, 0.1667, 0.5289], ["C", 0.6667, 0.5, 0.5289], ["C", 0.8333, 0.8333, 0.5289], ["C", 0.6667, 1.0, 0.5289], ["C", 0.8333, 0.3333, 0.5289], ["C", 0.0, 0.6667, 0.5289], ["C", 0.0, 0.1667, 0.5289], ["Si", 0.1667, 0.5, 0.4876], ["Si", 0.3333, 0.8333, 0.4876], ["Si", 0.1667, 1.0, 0.4876], ["Si", 0.3333, 0.3333, 0.4876], ["Si", 0.5, 0.6667, 0.4876], ["Si", 0.5, 0.1667, 0.4876], ["Si", 0.6667, 0.5, 0.4876], ["Si", 0.8333, 0.8333, 0.4876], ["Si", 0.6667, 1.0, 0.4876], ["Si", 0.8333, 0.3333, 0.4876], ["Si", 0.0, 0.6667, 0.4876], ["Si", 0.0, 0.1667, 0.4876], ["C", 0.1667, 0.6667, 0.4739], ["C", 0.3333, 0.0, 0.4739], ["C", 0.1667, 0.1667, 0.4739], ["C", 0.3333, 0.5, 0.4739], ["C", 0.5, 0.8333, 0.4739], ["C", 0.5, 0.3333, 0.4739], ["C", 0.6667, 0.6667, 0.4739], ["C", 0.8333, 0.0, 0.4739], ["C", 0.6667, 0.1667, 0.4739], ["C", 0.8333, 0.5, 0.4739], ["C", 0.0, 0.8333, 0.4739], ["C", 0.0, 0.3333, 0.4739], ["Si", 0.1667, 0.6667, 0.4327], ["Si", 0.3333, 0.0, 0.4327], ["Si", 0.1667, 0.1667, 0.4327], ["Si", 0.3333, 0.5, 0.4327], ["Si", 0.5, 0.8333, 0.4327], ["Si", 0.5, 0.3333, 0.4327], ["Si", 0.6667, 0.6667, 0.4327], ["Si", 0.8333, 0.0, 0.4327], ["Si", 0.6667, 0.1667, 0.4327], ["Si", 0.8333, 0.5, 0.4327], ["Si", 0.0, 0.8333, 0.4327], ["Si", 0.0, 0.3333, 0.4327], ["C", 1.0, 0.5, 0.4191], ["C", 0.1667, 0.8333, 0.4191], ["C", 0.0, 0.0, 0.4191], ["C", 0.1667, 0.3333, 0.4191], ["C", 0.3333, 0.6667, 0.4191], ["C", 0.3333, 0.1667, 0.4191], ["C", 0.5, 0.5, 0.4191], ["C", 0.6667, 0.8333, 0.4191], ["C", 0.5, 1.0, 0.4191], ["C", 0.6667, 0.3333, 0.4191], ["C", 0.8333, 0.6667, 0.4191], ["C", 0.8333, 0.1667, 0.4191], ["Si", 1.0, 0.5, 0.3779], ["Si", 0.1667, 0.8333, 0.3779], ["Si", 0.0, 0.0, 0.3779], ["Si", 0.1667, 0.3333, 0.3779], ["Si", 0.3333, 0.6667, 0.3779], ["Si", 0.3333, 0.1667, 0.3779], ["Si", 0.5, 0.5, 0.3779], ["Si", 0.6667, 0.8333, 0.3779], ["Si", 0.5, 1.0, 0.3779], ["Si", 0.6667, 0.3333, 0.3779], ["Si", 0.8333, 0.6667, 0.3779], ["Si", 0.8333, 0.1667, 0.3779], ["C", 0.1667, 0.6667, 0.3641], ["C", 0.3333, 0.0, 0.3641], ["C", 0.1667, 0.1667, 0.3641], ["C", 0.3333, 0.5, 0.3641], ["C", 0.5, 0.8333, 0.3641], ["C", 0.5, 0.3333, 0.3641], ["C", 0.6667, 0.6667, 0.3641], ["C", 0.8333, 0.0, 0.3641], ["C", 0.6667, 0.1667, 0.3641], ["C", 0.8333, 0.5, 0.3641], ["C", 0.0, 0.8333, 0.3641], ["C", 0.0, 0.3333, 0.3641], ["H", 0.1667, 0.6667, 0.3408], ["H", 0.3333, 0.0, 0.3408], ["H", 0.1667, 0.1667, 0.3408], ["H", 0.3333, 0.5, 0.3408], ["H", 0.5, 0.8333, 0.3408], ["H", 0.5, 0.3333, 0.3408], ["H", 0.6667, 0.6667, 0.3408], ["H", 0.8333, 0.0, 0.3408], ["H", 0.6667, 0.1667, 0.3408], ["H", 0.8333, 0.5, 0.3408], ["H", 0.0, 0.8333, 0.3408], ["H", 0.0, 0.3333, 0.3408], ["Si", 0.0029, 0.5016, 0.9996], ["Si", 0.1669, 0.8325, 0.0014], ["Si", 0.997, 0.9983, 0.0007], ["Si", 0.1642, 0.3345, 1.0], ["Si", 0.3348, 0.6697, 0.9996], ["Si", 0.3312, 0.1673, 0.9998], ["Si", 0.4965, 0.4974, 0.0001], ["Si", 0.6646, 0.8323, 0.9999], ["Si", 0.5007, 0.0019, 0.0004], ["Si", 0.6658, 0.3341, 0.999], ["Si", 0.8305, 0.6667, 0.9993], ["Si", 0.8333, 0.1677, 0.0004], ["C", 0.1676, 0.6669, 0.0138], ["C", 0.3325, 0.0007, 0.0135], ["C", 0.1644, 0.1667, 0.0133], ["C", 0.3321, 0.5011, 0.0134], ["C", 0.5004, 0.8346, 0.0135], ["C", 0.4993, 0.3327, 0.0136], ["C", 0.6647, 0.6655, 0.0132], ["C", 0.8311, 0.9988, 0.0138], ["C", 0.6667, 0.1688, 0.0136], ["C", 0.8338, 0.501, 0.0122], ["C", 0.9987, 0.8318, 0.0138], ["C", 0.9995, 0.335, 0.0139], ["Si", 0.1668, 0.6663, 0.0549], ["Si", 0.3333, 0.0004, 0.0548], ["Si", 0.1662, 0.1667, 0.0547], ["Si", 0.333, 0.5003, 0.0546], ["Si", 0.5002, 0.8335, 0.0548], ["Si", 0.5, 0.333, 0.0547], ["Si", 0.6663, 0.6664, 0.0547], ["Si", 0.8327, 0.9996, 0.0549], ["Si", 0.6666, 0.1673, 0.0547], ["Si", 0.8333, 0.5, 0.0543], ["Si", 0.9994, 0.8327, 0.055], ["Si", 1.0, 0.3338, 0.0548], ["C", 0.1667, 0.5, 0.0685], ["C", 0.3333, 0.8333, 0.0685], ["C", 0.1667, 1.0, 0.0685], ["C", 0.3333, 0.3333, 0.0685], ["C", 0.5, 0.6667, 0.0685], ["C", 0.5, 0.1667, 0.0685], ["C", 0.6667, 0.5, 0.0685], ["C", 0.8333, 0.8333, 0.0685], ["C", 0.6667, 1.0, 0.0685], ["C", 0.8333, 0.3333, 0.0685], ["C", 0.0, 0.6667, 0.0685], ["C", 0.0, 0.1667, 0.0685], ["Si", 0.1667, 0.5, 0.1098], ["Si", 0.3333, 0.8333, 0.1098], ["Si", 0.1667, 1.0, 0.1098], ["Si", 0.3333, 0.3333, 0.1098], ["Si", 0.5, 0.6667, 0.1098], ["Si", 0.5, 0.1667, 0.1098], ["Si", 0.6667, 0.5, 0.1098], ["Si", 0.8333, 0.8333, 0.1098], ["Si", 0.6667, 1.0, 0.1098], ["Si", 0.8333, 0.3333, 0.1098], ["Si", 0.0, 0.6667, 0.1098], ["Si", 0.0, 0.1667, 0.1098], ["C", 0.1667, 0.6667, 0.1235], ["C", 0.3333, 0.0, 0.1235], ["C", 0.1667, 0.1667, 0.1235], ["C", 0.3333, 0.5, 0.1235], ["C", 0.5, 0.8333, 0.1235], ["C", 0.5, 0.3333, 0.1235], ["C", 0.6667, 0.6667, 0.1235], ["C", 0.8333, 0.0, 0.1235], ["C", 0.6667, 0.1667, 0.1235], ["C", 0.8333, 0.5, 0.1235], ["C", 0.0, 0.8333, 0.1235], ["C", 0.0, 0.3333, 0.1235], ["Si", 0.1667, 0.6667, 0.1647], ["Si", 0.3333, 0.0, 0.1647], ["Si", 0.1667, 0.1667, 0.1647], ["Si", 0.3333, 0.5, 0.1647], ["Si", 0.5, 0.8333, 0.1647], ["Si", 0.5, 0.3333, 0.1647], ["Si", 0.6667, 0.6667, 0.1647], ["Si", 0.8333, 0.0, 0.1647], ["Si", 0.6667, 0.1667, 0.1647], ["Si", 0.8333, 0.5, 0.1647], ["Si", 0.0, 0.8333, 0.1647], ["Si", 0.0, 0.3333, 0.1647], ["C", 1.0, 0.5, 0.1783], ["C", 0.1667, 0.8333, 0.1783], ["C", 0.0, 0.0, 0.1783], ["C", 0.1667, 0.3333, 0.1783], ["C", 0.3333, 0.6667, 0.1783], ["C", 0.3333, 0.1667, 0.1783], ["C", 0.5, 0.5, 0.1783], ["C", 0.6667, 0.8333, 0.1783], ["C", 0.5, 1.0, 0.1783], ["C", 0.6667, 0.3333, 0.1783], ["C", 0.8333, 0.6667, 0.1783], ["C", 0.8333, 0.1667, 0.1783], ["Si", 1.0, 0.5, 0.2196], ["Si", 0.1667, 0.8333, 0.2196], ["Si", 0.0, 0.0, 0.2196], ["Si", 0.1667, 0.3333, 0.2196], ["Si", 0.3333, 0.6667, 0.2196], ["Si", 0.3333, 0.1667, 0.2196], ["Si", 0.5, 0.5, 0.2196], ["Si", 0.6667, 0.8333, 0.2196], ["Si", 0.5, 1.0, 0.2196], ["Si", 0.6667, 0.3333, 0.2196], ["Si", 0.8333, 0.6667, 0.2196], ["Si", 0.8333, 0.1667, 0.2196], ["C", 0.1667, 0.6667, 0.2333], ["C", 0.3333, 0.0, 0.2333], ["C", 0.1667, 0.1667, 0.2333], ["C", 0.3333, 0.5, 0.2333], ["C", 0.5, 0.8333, 0.2333], ["C", 0.5, 0.3333, 0.2333], ["C", 0.6667, 0.6667, 0.2333], ["C", 0.8333, 0.0, 0.2333], ["C", 0.6667, 0.1667, 0.2333], ["C", 0.8333, 0.5, 0.2333], ["C", 0.0, 0.8333, 0.2333], ["C", 0.0, 0.3333, 0.2333], ["H", 0.1667, 0.6667, 0.2566], ["H", 0.3333, 0.0, 0.2566], ["H", 0.1667, 0.1667, 0.2566], ["H", 0.3333, 0.5, 0.2566], ["H", 0.5, 0.8333, 0.2566], ["H", 0.5, 0.3333, 0.2566], ["H", 0.6667, 0.6667, 0.2566], ["H", 0.8333, 0.0, 0.2566], ["H", 0.6667, 0.1667, 0.2566], ["H", 0.8333, 0.5, 0.2566], ["H", 0.0, 0.8333, 0.2566], ["H", 0.0, 0.3333, 0.2566], ["Zn", 0.3087, 0.1538, 0.8276], ["O", 0.0149, 0.3303, 0.6921], ["O", 0.1654, 0.1615, 0.6835], ["Zn", 0.6436, 0.8479, 0.7171], ["O", 0.52, 0.8359, 0.6828], ["O", 0.3334, 0.7799, 0.7973], ["O", 0.9476, 0.1183, 0.748], ["O", 0.515, 0.0017, 0.6341], ["O", 0.1859, 0.685, 0.6913], ["Zn", 0.8456, 0.3578, 0.6978], ["O", 0.5009, 0.0076, 0.9649], ["O", 0.6005, 0.6791, 0.7396], ["Zn", 0.8705, 0.6686, 0.7117], ["Zn", 0.023, 0.6486, 0.6603], ["Zn", 0.2247, 0.8252, 0.8227], ["Zn", 0.3213, 0.3338, 0.9441], ["O", 0.8747, 0.3154, 0.9111], ["O", 0.6528, 0.3242, 0.634], ["O", 0.3587, 0.5006, 0.6887], ["Hf", 0.2873, 0.9705, 0.8842], ["Hf", 0.2963, 0.4113, 0.7764], ["Zn", 0.0756, 0.8677, 0.7686], ["Zn", 0.3415, 0.8178, 0.6607], ["O", 0.3278, 0.3421, 0.9019], ["O", 0.9751, 0.1214, 0.9149], ["O", 0.6636, 0.3352, 0.9627], ["Zn", 0.5021, 0.6658, 0.659], ["O", 0.3303, 0.8505, 0.9135], ["O", 0.1643, 0.83, 0.6336], ["O", 0.8282, 0.6746, 0.9627], ["O", 0.7489, 0.2055, 0.8506], ["O", 0.0912, 0.8866, 0.8091], ["O", 0.0047, 0.4971, 0.633], ["Hf", 0.1891, 0.6583, 0.9329], ["O", 0.849, 0.2484, 0.7917], ["O", 0.172, 0.3339, 0.6322], ["O", 0.4876, 0.4923, 0.6332], ["Zn", 0.6419, 0.6513, 0.9434], ["O", 0.5985, 0.594, 0.9034], ["Zn", 0.8337, 0.4198, 0.9385], ["O", 0.9662, 0.1102, 0.8139], ["O", 0.8154, 0.951, 0.8629], ["O", 0.0029, 0.9866, 0.633], ["O", 0.1587, 0.8227, 0.9649], ["O", 0.1385, 0.9707, 0.9105], ["O", 0.8052, 0.8401, 0.7957], ["O", 0.491, 0.4927, 0.9644], ["Hf", 0.8282, 0.1361, 0.8856], ["O", 0.529, 0.1499, 0.7642], ["Zn", 0.4676, 0.7322, 0.8157], ["Hf", 0.3197, 0.336, 0.6618], ["Hf", 0.6838, 0.0124, 0.6622], ["O", 0.8142, 0.3259, 0.7388], ["Zn", 0.5115, 0.1736, 0.6635], ["O", 0.9013, 0.7357, 0.7504], ["O", 0.3917, 0.0281, 0.8432], ["O", 0.2457, 0.9581, 0.7463], ["Zn", 0.9947, 0.1386, 0.7069], ["O", 0.3649, 0.3443, 0.7395], ["O", 0.8412, 0.1697, 0.9653], ["O", 0.1652, 0.3385, 0.9642], ["Zn", 0.4705, 0.9469, 0.7757], ["Zn", 0.5098, 0.8863, 0.935], ["O", 0.4656, 0.1687, 0.9031], ["O", 0.1844, 0.4213, 0.8101], ["Hf", 0.5318, 0.3723, 0.889], ["O", 0.3329, 0.9931, 0.6796], ["Zn", 0.0055, 0.3339, 0.6508], ["Zn", 0.576, 0.0542, 0.8346], ["Zn", 0.6418, 0.1335, 0.7306], ["Hf", 0.7112, 0.6466, 0.7725], ["Zn", 0.9775, 0.3221, 0.7546], ["O", 0.0274, 0.2575, 0.8653], ["O", 0.6611, 0.8267, 0.9634], ["O", 0.8168, 0.9757, 0.6881], ["O", 0.6172, 0.9464, 0.808], ["O", 0.3447, 0.6727, 0.6338], ["O", 0.1774, 0.4567, 0.7479], ["Zn", 0.8297, 0.8197, 0.6607], ["Zn", 0.23, 0.8544, 0.7131], ["O", 0.0074, 0.83, 0.6853], ["O", 0.8356, 0.1622, 0.633], ["O", 0.9609, 0.4906, 0.8398], ["O", 0.673, 0.9722, 0.9109], ["O", 0.3217, 0.1674, 0.6338], ["Zn", 0.5325, 0.498, 0.8263], ["Zn", 0.7004, 0.3479, 0.7704], ["O", 0.1613, 0.7772, 0.8636], ["O", 0.9967, 0.6569, 0.9162], ["O", 0.9853, 0.979, 0.9649], ["O", 0.6373, 0.967, 0.7491], ["Hf", 0.9527, 0.6198, 0.871], ["O", 0.3321, 0.1723, 0.964], ["Zn", 0.3681, 0.5411, 0.8846], ["O", 0.8505, 0.5254, 0.6843], ["Hf", 0.9592, 0.9361, 0.8336], ["O", 0.4955, 0.34, 0.6821], ["O", 0.0158, 0.5083, 0.9633], ["O", 0.666, 0.4774, 0.7432], ["Hf", 0.0183, 0.8399, 0.9404], ["O", 0.837, 0.6685, 0.6333], ["O", 0.497, 0.6383, 0.8513], ["Hf", 0.992, 0.3178, 0.8269], ["Zn", 0.6925, 0.7513, 0.8734], ["Zn", 0.1356, 0.1772, 0.8876], ["O", 0.8694, 0.7366, 0.8567], ["Zn", 0.6895, 0.4971, 0.6569], ["Hf", 0.8078, 0.034, 0.7823], ["O", 0.4912, 0.575, 0.7917], ["O", 0.7396, 0.454, 0.8782], ["O", 0.1564, 0.057, 0.8573], ["O", 0.6979, 0.4812, 0.8035], ["Hf", 0.1553, 0.9899, 0.6619], ["Zn", 0.1931, 0.5157, 0.707], ["Zn", 0.8181, 0.0029, 0.9429], ["Zn", 0.0105, 0.2973, 0.9375], ["Hf", 0.5297, 0.4899, 0.7151], ["O", 0.669, 0.6476, 0.6832], ["Zn", 0.7427, 0.3832, 0.8364], ["Zn", 0.3563, 0.1662, 0.756], ["O", 0.301, 0.235, 0.7919], ["Zn", 0.4898, 0.1596, 0.9446], ["O", 0.4702, 0.3301, 0.8489], ["O", 0.6742, 0.8412, 0.6335], ["O", 0.6658, 0.1587, 0.6878], ["O", 0.3358, 0.6838, 0.9638], ["O", 0.2193, 0.5402, 0.9063]]}, "definitions": "The barrier for holes is the channel's valence edge less the insulator's, and that for electrons is the insulator's conduction edge less the channel's. By our own rule, the glass's valence edge passes over one filled level for every 20 anions, which in oxides usually puts it 0.2 to 0.7 eV under the highest, and with nitrogen can put it further. Its conduction edge passes over up to as many empty levels that are spread over fewer than ten atoms.", "run_times": ["r²SCAN and HSE06 on the channel's crystal (8 atoms): 8 s on 16 vCPUs (Intel Xeon).", "melt, quench and vibrations of the glass with PET-MAD, 6 runs (122 atoms): 1,444 to 3,245 s each on 4 vCPUs (AMD EPYC, Intel Xeon).", "r²SCAN relaxation of the glass in the DFT code, 6 runs (122 atoms): 225 to 778 s each on 16 vCPUs (Intel Xeon).", "levels of the glass in the DFT code, once with HSE06 and twice with dielectric-dependent PBE0, 6 runs (122 atoms): 836 to 1,852 s each on 16 vCPUs (Intel Xeon).", "melt and quench of the insulator on the channel with PET-MAD, 10 runs (295 atoms): 1,008 to 1,310 s each on 16 vCPUs (AMD EPYC, Intel Xeon).", "r²SCAN relaxation of the stack in the DFT code, 10 runs (391 atoms): 294 to 875 s each on 16 vCPUs (Intel Xeon)."]}